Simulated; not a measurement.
{"formula": "Mg6CdZnO8", "space_group": "P4/mmm", "property": "point defect", "of": {"defect": "In on Cd's site"}, "method": {"name": "HSE06 supercell at one k-point, with the atoms held where r²SCAN left them after a search in PBEsol, and corrected for its size", "program": "VASP 6.6.1, with our DFT code for the band gap and the permittivities, and pydefect 0.10.1 for the correction"}, "notes": ["Charges from +1 to −1 were calculated, in a supercell of 80 atoms whose images lie 9.6 Å apart. There, at one mean-value k-point, away from Γ, VASP relaxed ten defect structures with PBEsol, and then, with r²SCAN, the best at each charge that the defect held. A relaxation stops, often at its first step in the second functional, once it is predicted to gain under 4 meV more in the first or 8 meV in the second, and that gain is counted. One that runs out of steps may have up to 50 meV left. The size correction (after Kumagai and Oba) uses a static permittivity of 12.9 to 15.3 by axis.", "Only the nearest neighbours are listed, so longer bonds may be left out.", "The remaining notes are on the crystal's structure and ground state.", "The gap of an oxide of Zn, Cd, In or tetravalent Sn in r²SCAN is often half the real one."], "caution": "Some of these results are doubtful; see the notes after them.", "structure": {"cell": {"a": 4.32, "c": 8.57}, "sites": [["Mg", "1a", 0, 0, 0], ["Mg", "1b", 0, 0, 0.5], ["Mg", "4i", 0, 0.5, 0.2565], ["Cd", "1c", 0.5, 0.5, 0], ["Zn", "1d", 0.5, 0.5, 0.5], ["O", "2e", 0, 0.5, 0.5], ["O", "2f", 0, 0.5, 0], ["O", "2g", 0, 0, 0.25], ["O", "2h", 0.5, 0.5, 0.2651]], "relaxed_in": "r²SCAN", "starting_structure": "a calculated one from the Materials Project"}, "values": {"host_band_gap_eV": 2.96, "stable_charges": [1, 0], "further_charges_may_be_stable": true, "transition_levels": [{"charges": "+1/0", "above_valence_band_eV": 2.94, "below_conduction_band_eV": 0.02, "kind": "shallow donor"}]}, "ground_state": {"method": "r²SCAN", "program": "our DFT code", "energy_above_hull_meV_per_atom": 79, "magnetic_order": "none"}, "notes_on_the_results": {"notes": ["VASP then ran HSE06 on two of the defect's structures and on the perfect cell, with the atoms held. Those are the states that were stable in r²SCAN or might become so, and the hybrid hasn't tested any other charge. The valence-band top is the perfect cell's highest level, moved by r²SCAN's step from its k-point to the true top, and the gap of 3.0 eV is HSE06's by our DFT code.", "As the Fermi level rises through the gap, the defect's charge goes from +1 to 0. (+1/0) is shallow: no deeper state of its electron was found, and a hydrogen-like model with a calculated band mass of 0.3 free-electron masses binds it by roughly 0.019 eV. No negative state was found to be stable in the gap.", "Counting from the valence-band top, the study from r²SCAN's energies, in the same gap, has (+1/0) shallow, about 0.019 eV from the conduction-band bottom by a hydrogen-like model.", "At a charge of +1, it has 6 O at 2.09 to 2.18 Å, where Cd had 6 O at 2.16 to 2.27 Å.", "In HSE06 some of the charge is in a band at a charge of 0, so that state is left out.", "At a charge of −1 the extra electrons spread widely from each of the search's usual starting structures that settled in PBEsol, whose conduction band lies too low. So four distorted starting structures were relaxed again at a k-point where that band lies 1.18 eV higher. None gave a settled structure with those electrons localised in the gap. A DX centre isn't ruled out.", "These further numbers aren't settled. A state at a charge of 0 isn't counted, since some of the charge is in a band. If it is counted, then by HSE06's own states, at +1 and 0, (+1/0) lies 0.50 eV inside the conduction band. The energy of so spread an electron depends on the cell. At its one k-point, the perfect crystal's lowest empty level lies 0.94 eV above the conduction-band bottom, and the electron gains up to 0.16 eV by exchange with itself.", "A shallow level's depth isn't the hybrid's own, since the model takes its mass and permittivity from the study in r²SCAN. HSE06 often makes so wide a gap too narrow, by a few tenths of an eV or, in the widest, by over 2 eV, so levels may lie further from one edge or both than is given, and one just inside the true gap may be missed.", "Another form of this crystal is 1 meV per atom lower, so this one may be unstable to a distortion that this supercell can't hold."], "on_the_method": {"known_error": "Twenty donors' levels were 0.13 eV from measured ones on average, but the eight deeper than 0.1 eV were 0.3 off and the worst 1.2."}}, "run_times": {"this_property": ["Our DFT code, r²SCAN single point (16 atoms, 64 k-points): 8 s on 4 vCPUs (Intel Xeon).", "Our DFT code, HSE06 single point (16 atoms, 64 k-points): 21 s on 16 vCPUs (Intel Xeon).", "Our DFT code, r²SCAN single point with band energies (16 atoms, 128 k-points, bands at 4 k-points): 10 s on 4 vCPUs (Intel Xeon).", "Our DFT code, r²SCAN DFPT Γ-point phonons, permittivity and Born charges with their ground state (16 atoms, 64 k-points, further k-points of its own for the field's response): 37 s on 16 vCPUs (AMD EPYC).", "pydefect, finite-size charge corrections, 10 runs: 2 to 4 s each on 4 vCPUs, summing to 27 s.", "Its runs, timed or not, include those on the perfect crystal, and the semilocal search for the defect's structures."]}}